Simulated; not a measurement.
{"formula": "NiCo3Cr8S16", "space_group": "R3m", "property": "electric field gradients and quadrupole couplings", "method": {"name": "r²SCAN", "program": "our DFT code", "known_error": "In our tests on 74 crystals, none a known magnet or with a U, 83 quadrupole couplings lay typically 10% from the measured ones, but small ones can be far off, and in four salts with nearly degenerate d orbitals Fe's Mössbauer splittings were mostly 1.6 to 3 times too large."}, "notes": ["The gradients are for atoms at rest. Vzz is the tensor's principal value of largest size. A coupling is the size of eQVzz/h, for the isotope's tabulated quadrupole moment Q (Stone, IAEA, INDC(NDS)-0833, 2021). A site's number counts its element's sites in the structure's order.", "The gradient at Ni is less sure than the known error says. In our repeats of gradients over 0.3 × 10²¹ V/m² that passed our other checks, our DFT code's and VASP's sizes differed by over a quarter at 17 of 48 sites of Ni and 12 of 44 of Ir, against 4% of all others.", "The gradients are those of the magnetic state, whose order, uneven filling of the orbitals or slight distortion can give a site a gradient or an asymmetry that the structure's symmetry forbids. Where it makes a site's atoms differ, the largest is given. An NQR line leaves out the hyperfine field of that order, which would split it.", "The remaining notes are on the crystal's structure and ground state.", "r²SCAN's large moments can open a gap in a chalcogenide or pnictide of Fe, Co or Ni that is really a metal, as FeSe is, though a real gap may also be over twice as wide.", "r²SCAN can choose the wrong magnetic order, or give one to a crystal that really has none."], "caution": "The crystal's structure or ground state is in some doubt; see the notes after the results.", "structure": {"cell": {"a": 6.99, "c": 34.375}, "sites": [["Ni", "3a", 0, 0, -0.001], ["Co", "3a", 0, 0, 0.1249], ["Co", "3a", 0, 0, 0.5], ["Co", "3a", 0, 0, 0.6249], ["Cr", "3a", 0, 0, 0.3139], ["Cr", "3a", 0, 0, 0.8124], ["Cr", "9b", 0.1657, 0.8343, 0.3959], ["Cr", "9b", 0.1671, 0.8329, 0.8957], ["S", "3a", 0, 0, 0.1911], ["S", "3a", 0, 0, 0.4337], ["S", "3a", 0, 0, 0.6913], ["S", "3a", 0, 0, 0.9328], ["S", "9b", 0.1551, 0.8449, 0.2699], ["S", "9b", 0.1556, 0.8444, 0.7695], ["S", "9b", 0.1738, 0.8262, 0.0231], ["S", "9b", 0.1771, 0.8229, 0.5221]], "relaxed_in": "r²SCAN", "starting_structure": "a calculated one from the Alexandria database"}, "values": {"sites": {"Ni": {"Vzz_1e21_V_per_m2": -5.24, "asymmetry": 0.0, "isotope": "61Ni", "quadrupole_coupling_size_MHz": 20.5, "highest_NQR_line_MHz": 10.3}, "Co1": {"Vzz_1e21_V_per_m2": 0.51, "asymmetry": 0.0, "Vzz_axis": "along c (towards a neighbouring S)", "isotope": "59Co", "quadrupole_coupling_size_MHz": 5.18, "highest_NQR_line_MHz": 1.11}, "Co2": {"Vzz_1e21_V_per_m2": 0.3, "asymmetry": 0.0, "Vzz_axis": "along c (towards a neighbouring S)", "isotope": "59Co", "quadrupole_coupling_size_MHz": 3.07, "highest_NQR_line_MHz": 0.658}, "Co3": {"Vzz_1e21_V_per_m2": -0.147, "asymmetry": 0.0, "Vzz_axis": "along c (towards a neighbouring S)", "isotope": "59Co", "quadrupole_coupling_size_MHz": 1.49, "highest_NQR_line_MHz": 0.32}, "Cr1": {"Vzz_1e21_V_per_m2": 0.27, "asymmetry": 0.0, "isotope": "53Cr", "quadrupole_coupling_size_MHz": 0.966, "highest_NQR_line_MHz": 0.483}, "Cr2": {"Vzz_1e21_V_per_m2": -0.63, "asymmetry": 0.0, "isotope": "53Cr", "quadrupole_coupling_size_MHz": 2.27, "highest_NQR_line_MHz": 1.13}, "Cr3": {"Vzz_1e21_V_per_m2": -0.4, "asymmetry": 0.01, "isotope": "53Cr", "quadrupole_coupling_size_MHz": 1.45, "highest_NQR_line_MHz": 0.726}, "Cr4": {"Vzz_1e21_V_per_m2": -0.71, "asymmetry": 0.51, "isotope": "53Cr", "quadrupole_coupling_size_MHz": 2.57, "highest_NQR_line_MHz": 1.34}, "S1": {"Vzz_1e21_V_per_m2": 2.38, "asymmetry": 0.0, "isotope": "33S", "quadrupole_coupling_size_MHz": 3.99, "highest_NQR_line_MHz": 2.0}, "S2": {"Vzz_1e21_V_per_m2": 2.3, "asymmetry": 0.0, "isotope": "33S", "quadrupole_coupling_size_MHz": 3.86, "highest_NQR_line_MHz": 1.93}, "S3": {"Vzz_1e21_V_per_m2": 1.66, "asymmetry": 0.0, "isotope": "33S", "quadrupole_coupling_size_MHz": 2.78, "highest_NQR_line_MHz": 1.39}, "S4": {"Vzz_1e21_V_per_m2": 0.43, "asymmetry": 0.0, "isotope": "33S", "quadrupole_coupling_size_MHz": 0.72, "highest_NQR_line_MHz": 0.36}, "S5": {"Vzz_1e21_V_per_m2": 2.09, "asymmetry": 0.36, "isotope": "33S", "quadrupole_coupling_size_MHz": 3.5, "highest_NQR_line_MHz": 1.79}, "S6": {"Vzz_1e21_V_per_m2": 2.04, "asymmetry": 0.11, "isotope": "33S", "quadrupole_coupling_size_MHz": 3.42, "highest_NQR_line_MHz": 1.71}, "S7": {"Vzz_1e21_V_per_m2": 3.87, "asymmetry": 0.0, "isotope": "33S", "quadrupole_coupling_size_MHz": 6.49, "highest_NQR_line_MHz": 3.24}, "S8": {"Vzz_1e21_V_per_m2": 2.07, "asymmetry": 0.05, "isotope": "33S", "quadrupole_coupling_size_MHz": 3.47, "highest_NQR_line_MHz": 1.74}}}, "ground_state": {"method": "r²SCAN", "program": "our DFT code", "energy_above_hull_meV_per_atom": 5, "magnetic_order": "antiferromagnetic", "kind_of_order_is_decided_in_this_method": false}, "notes_on_the_results": {"notes": ["By Löwdin's projections, Co1's d orbitals hold 7.49 electrons, and dxy + dx²−y² − (dxz + dyz)/2 − dz² is +0.02, with z along the axis of Vzz; Co2's d orbitals hold 7.49 electrons, and dxy + dx²−y² − (dxz + dyz)/2 − dz² is +0.01, with z along the axis of Vzz; Co3's d orbitals hold 7.48 electrons, and dxy + dx²−y² − (dxz + dyz)/2 − dz² is 0.00, with z along the axis of Vzz. These counts move charge from anions to cations, so they compare only between sites with like neighbours, and to about 0.03 electron. A positive imbalance makes Vzz more positive, but uneven p orbitals, which aren't counted, often outweigh it.", "The remaining notes are on the crystal's structure and ground state.", "The magnetic order is undecided, since the lowest states are too close to rank with confidence."]}, "run_times": {"this_property": ["Our DFT code, r²SCAN single point with electric field gradients (56 atoms, 49 k-points, spin-polarised): 1.7 min on 16 vCPUs (AMD EPYC).", "Our DFT code, r²SCAN single point (56 atoms, 49 k-points, spin-polarised): 1.8 min on 16 vCPUs (AMD EPYC).", "Together these used 56 vCPU-minutes."]}}